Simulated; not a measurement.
{"formula": "C2H8Mn2N2Se2", "space_group": "Pbca", "property": "magnetic ground state among collinear orders", "method": {"name": "r²SCAN+rVV10", "program": "dft", "known_error": "On insulators without a U in our tests, it told rightly whether a magnet has a net moment or is an antiferromagnet in 124 of 135, missed measured ordered moments by 0.4 μB on average, and gave an order to 9 of 22 that really have none. Its competing phases and elements may have used any of our builds. Put on one zero, their energies agreed within 0.13 meV per atom in nine of ten, but about one magnetic run in fifty ended in another state."}, "notes": ["The moments are spins alone, and a site's is that within a sphere whose radius is about 0.4 of its atom's shortest bond.", "Without a U, the gap in r²SCAN+rVV10 of a compound with moments on an open d shell can be several times too narrow."], "caution": "Some of these results are doubtful; see the notes after them.", "structure": {"cell": {"a": 6.566, "b": 17.545, "c": 6.613}, "sites": [["N", "8c", 0.0159, 0.1071, 0.038], ["H", "8c", 0.0449, 0.1093, 0.1899], ["H", "8c", 0.0433, 0.0339, 0.7907], ["H", "8c", 0.1374, 0.617, 0.4765], ["H", "8c", 0.2267, 0.0201, 0.9823], ["Mn", "8c", 0.1572, 0.2031, 0.8866], ["C", "8c", 0.065, 0.0316, 0.9548], ["Se", "8c", 0.0275, 0.1747, 0.5381]], "relaxed_in": "r²SCAN+rVV10", "starting_structure": "a measured one from the Crystallography Open Database"}, "values": {"magnetic_order": "antiferromagnetic", "kind_of_order_is_decided_in_this_method": true, "net_moment_μB_per_formula_unit": 0.0, "site_moments_μB": {"Mn": [4.0, -4.0]}, "list_of_orders": [{"order": "the ground state's order (spins opposed in all of the Mn–Mn pairs at 3.76 Å, all at 3.83 Å and all at 7.56 Å)", "energy_meV_per_magnetic_atom": -97}, {"order": "spins opposed in all of the Mn–Mn pairs at 3.76 Å, all at 3.83 Å and none at 7.56 Å", "energy_meV_per_magnetic_atom": -96}, {"order": "spins opposed in all of the Mn–Mn pairs at 3.76 Å, half at 3.83 Å and half at 7.56 Å", "energy_meV_per_magnetic_atom": -95}, {"order": "spins opposed in all of the Mn–Mn pairs at 3.76 Å, half at 3.83 Å and all at 7.56 Å", "energy_meV_per_magnetic_atom": -95}, {"order": "parallel spins", "energy_meV_per_magnetic_atom": 0}]}, "ground_state": {"method": "r²SCAN+rVV10", "program": "dft", "energy_above_hull_meV_per_atom": 59}, "notes_on_the_results": {"notes": ["By their coarse meshes of k-points, the list's energies can be several meV off.", "Spins are opposed in all of the Mn–Mn pairs at 3.69 Å and in all at 3.75 Å.", "This is the lowest state found from 33 collinear starts. The list's distances and energies, per Mn, are from rougher runs with fewer k-points, on the structure relaxed from parallel spins. With the two compared states relaxed and with the full k-points, this state lies 106 meV per Mn below parallel spins. The list leaves out further states, from −95 up.", "By our own fit to the orders' energies, the couplings compete. So a non-collinear order, which this search leaves out, may be lower."]}}